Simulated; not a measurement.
{"formula": "Sr2Pd12Sb7", "space_group": "P-3", "property": "plasma frequency and Fermi velocity", "method": {"name": "r²SCAN", "program": "The DFT code and BoltzTraP2 26.3.1", "known_error": "In our tests on 28 metals, its plasma frequencies missed the measured ones by 13% in the median and were mostly too high, most of all in the magnets Fe and FeSn, at 1.7 and 2.6 times the measured."}, "notes": ["BoltzTraP2 interpolated the bands from 1786 irreducible k-points. The sums over the Fermi surface are at 300 K, without spin–orbit coupling. The plasma frequency is Drude's, unscreened. All electrons are taken to have one mean free path λ, which isn't calculated. Correlations that make electrons heavier are left out."], "caution": "The crystal's structure or ground state is in some doubt; see the notes after the results.", "structure": {"cell": {"a": 10.556, "c": 4.362}, "sites": [["Sr", "2d", "1/3", "2/3", 0.2617], ["Pd", "6g", 0.0569, 0.4337, 0.74], ["Pd", "6g", 0.1199, 0.2541, 0.2864], ["Sb", "1a", 0, 0, 0], ["Sb", "6g", 0.1082, 0.7059, 0.7681]], "relaxed_in": "r²SCAN", "starting_structure": "a calculated one from the Alexandria database"}, "values": {"plasma_frequency_eV": 3.17, "rms_fermi_velocity_1e5_m_per_s": 3.98, "resistivity_times_mean_free_path_1e-16_ohm_m2": 20.6, "lowest_plasma_frequency_eV": 2.65, "highest_plasma_frequency_eV": 4.03, "resistivity_times_mean_free_path_along_best_axis_1e-16_ohm_m2": 13.5, "resistivity_times_mean_free_path_along_worst_axis_1e-16_ohm_m2": 27.9}, "ground_state": {"method": "r²SCAN", "program": "dft", "energy_above_hull_meV_per_atom": 8, "magnetic_order": "none"}, "notes_on_the_results": {"notes": ["The plasma frequency is 2.65 eV in the ab plane and 4.03 along c, with a root mean square of 3.17. On their own k-mesh, these sums have 0.49 states per eV and atom at the Fermi level.", "The resistivity times λ is 27.9 × 10⁻¹⁶ Ω m² in the ab plane and 13.5 along c, with a harmonic mean of 20.6.", "The remaining notes are on the crystal's structure and ground state.", "The crystal lies 8 meV per atom above another structure of this formula, one built by analogy with a form of Sr₂Pd₁₂Si₇, in space group P-6."]}, "run_times": {"this_property": ["r²SCAN single point with band energies, 12 runs (21 atoms, 144 k-points): from 19 s (bands at 116 k-points) to 2.7 min (bands at 320 k-points) on 16 vCPUs, summing to 22 min.", "BoltzTraP2, band interpolation and Boltzmann transport, 5 runs (21 atoms, 11 bands): from 3 s (38 irreducible k-points) to 19 s (1,786 irreducible k-points) on 4 vCPUs (AMD EPYC), summing to 33 s.", "Together these used 5.9 vCPU-hours."]}}